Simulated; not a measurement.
{"formula": "GeVO4", "space_group": "Cmmm", "property": "altermagnetism and spin splitting", "method": {"name": "r²SCAN+U (U = 1 eV on V)", "program": "dft", "known_error": "Its classing of a given order agreed with a second analysis for all 137 antiferromagnets in our tests, so it is as sure as the calculated order and structure."}, "notes": ["The remaining notes are on the crystal's structure and ground state.", "r²SCAN+U can choose the wrong magnetic order, or give one to a crystal that really has none.", "A U can give moments to a compound with one d electron that really has none, as it does the metal SrVO₃, and VO₂, whose ions really pair."], "structure": {"cell": {"a": 6.27, "b": 6.276, "c": 2.913}, "sites": [["Ge", "2a", 0, 0, 0], ["V", "2c", 0.5, 0, 0.5], ["O", "4g", 0.2986, 0, 0], ["O", "4j", 0, 0.1958, 0.5]], "relaxed_in": "r²SCAN+U (U = 1 eV on V)", "starting_structure": "a calculated one from the Open Quantum Materials Database"}, "values": {"is_altermagnet": false, "largest_spin_moment_within_a_sphere_μB": 0.79}, "ground_state": {"method": "r²SCAN+U", "program": "dft", "energy_above_hull_meV_per_atom": 4, "magnetic_order": "antiferromagnetic"}, "notes_on_the_results": {"notes": ["In the calculated order, spins are opposed in all of the V–V pairs at 2.91 Å. The real crystal's pattern can be another.", "It isn't an altermagnet, since a translation takes one spin's atoms to the other's, which makes the two spins' bands the same at every k-point. None of the orders that were searched is one."]}}